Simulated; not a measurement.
{"formula": "C32H28Cl4CuN6O2", "space_group": "P-1", "property": "electric field gradients and quadrupole couplings", "method": {"name": "r²SCAN+rVV10", "program": "dft", "known_error": "In our tests on 74 crystals, none a known magnet or with a U, 83 quadrupole couplings lay typically 10% from the measured ones, but small ones can be far off, and in four salts with nearly degenerate d orbitals Fe's Mössbauer splittings were mostly 1.6 to 3 times too large."}, "notes": ["The gradients are for atoms at rest. Vzz is the tensor's principal value of largest size. A coupling is the size of eQVzz/h, for the isotope's tabulated quadrupole moment Q (Stone, IAEA, INDC(NDS)-0833, 2021). A site's number counts its element's sites in the structure's order.", "The gradients are those of the magnetic state, whose order, uneven filling of the orbitals or slight distortion can give a site a gradient or an asymmetry that the structure's symmetry forbids. Where it makes a site's atoms differ, the largest is given. An NQR line leaves out the hyperfine field of that order, which would split it.", "Our tests had no ²H, and no ¹⁴N in a molecule. Where water or a CH₃, NH₃ or NH₄ group turns, a measured coupling is an average, and can be far smaller.", "The remaining notes are on the crystal's structure and ground state.", "Without a U, the gap in r²SCAN+rVV10 of a compound with moments on an open d shell can be several times too narrow.", "r²SCAN+rVV10 can choose the wrong magnetic order, or give one to a crystal that really has none."], "caution": "Some of these results are doubtful; see the notes after them.", "values": {"sites": {"N1": {"Vzz_1e21_V_per_m2": -7.97, "asymmetry": 0.98, "isotope": "14N", "quadrupole_coupling_size_MHz": 3.94, "highest_NQR_line_MHz": 3.92}, "N2": {"Vzz_1e21_V_per_m2": -5.73, "asymmetry": 0.8, "isotope": "14N", "quadrupole_coupling_size_MHz": 2.83, "highest_NQR_line_MHz": 2.69}, "N3": {"Vzz_1e21_V_per_m2": -4.92, "asymmetry": 0.7, "isotope": "14N", "quadrupole_coupling_size_MHz": 2.43, "highest_NQR_line_MHz": 2.25}, "H1": {"Vzz_1e21_V_per_m2": 2.69, "asymmetry": 0.08, "isotope": "2H", "quadrupole_coupling_size_MHz": 0.186, "highest_NQR_line_MHz": 0.143}, "H2": {"Vzz_1e21_V_per_m2": 2.91, "asymmetry": 0.06, "isotope": "2H", "quadrupole_coupling_size_MHz": 0.201, "highest_NQR_line_MHz": 0.154}, "H3": {"Vzz_1e21_V_per_m2": 2.87, "asymmetry": 0.07, "isotope": "2H", "quadrupole_coupling_size_MHz": 0.199, "highest_NQR_line_MHz": 0.153}, "H4": {"Vzz_1e21_V_per_m2": 2.55, "asymmetry": 0.1, "isotope": "2H", "quadrupole_coupling_size_MHz": 0.176, "highest_NQR_line_MHz": 0.136}, "H5": {"Vzz_1e21_V_per_m2": 2.81, "asymmetry": 0.07, "isotope": "2H", "quadrupole_coupling_size_MHz": 0.194, "highest_NQR_line_MHz": 0.149}, "H6": {"Vzz_1e21_V_per_m2": 2.93, "asymmetry": 0.07, "isotope": "2H", "quadrupole_coupling_size_MHz": 0.202, "highest_NQR_line_MHz": 0.155}, "H7": {"Vzz_1e21_V_per_m2": 2.79, "asymmetry": 0.07, "isotope": "2H", "quadrupole_coupling_size_MHz": 0.193, "highest_NQR_line_MHz": 0.148}, "H8": {"Vzz_1e21_V_per_m2": 2.84, "asymmetry": 0.08, "isotope": "2H", "quadrupole_coupling_size_MHz": 0.196, "highest_NQR_line_MHz": 0.151}, "H9": {"Vzz_1e21_V_per_m2": 2.62, "asymmetry": 0.07, "isotope": "2H", "quadrupole_coupling_size_MHz": 0.181, "highest_NQR_line_MHz": 0.139}, "H10": {"Vzz_1e21_V_per_m2": 2.57, "asymmetry": 0.05, "isotope": "2H", "quadrupole_coupling_size_MHz": 0.178, "highest_NQR_line_MHz": 0.136}, "H11": {"Vzz_1e21_V_per_m2": 2.88, "asymmetry": 0.07, "isotope": "2H", "quadrupole_coupling_size_MHz": 0.199, "highest_NQR_line_MHz": 0.153}, "H12": {"Vzz_1e21_V_per_m2": 2.93, "asymmetry": 0.09, "isotope": "2H", "quadrupole_coupling_size_MHz": 0.202, "highest_NQR_line_MHz": 0.156}, "H13": {"Vzz_1e21_V_per_m2": 2.88, "asymmetry": 0.06, "isotope": "2H", "quadrupole_coupling_size_MHz": 0.199, "highest_NQR_line_MHz": 0.152}, "H14": {"Vzz_1e21_V_per_m2": 2.76, "asymmetry": 0.07, "isotope": "2H", "quadrupole_coupling_size_MHz": 0.191, "highest_NQR_line_MHz": 0.146}, "Cu": {"Vzz_1e21_V_per_m2": -7.38, "asymmetry": 0.04, "Vzz_axis": "at 87° to its shortest bond (to N)", "isotope": "63Cu", "quadrupole_coupling_size_MHz": 39.2, "highest_NQR_line_MHz": 19.6}, "C1": {"Vzz_1e21_V_per_m2": 2.13, "asymmetry": 0.33}, "C2": {"Vzz_1e21_V_per_m2": 2.97, "asymmetry": 0.14}, "C3": {"Vzz_1e21_V_per_m2": 3.85, "asymmetry": 0.36}, "C4": {"Vzz_1e21_V_per_m2": -3.67, "asymmetry": 0.29}, "C5": {"Vzz_1e21_V_per_m2": 2.42, "asymmetry": 0.19}, "C6": {"Vzz_1e21_V_per_m2": -1.82, "asymmetry": 0.16}, "C7": {"Vzz_1e21_V_per_m2": -2.47, "asymmetry": 0.14}, "C8": {"Vzz_1e21_V_per_m2": 2.73, "asymmetry": 0.02}, "C9": {"Vzz_1e21_V_per_m2": 2.5, "asymmetry": 0.62}, "C10": {"Vzz_1e21_V_per_m2": 4.24, "asymmetry": 0.39}, "C11": {"Vzz_1e21_V_per_m2": 1.9, "asymmetry": 0.29}, "C12": {"Vzz_1e21_V_per_m2": 3.01, "asymmetry": 0.14}, "C13": {"Vzz_1e21_V_per_m2": 2.81, "asymmetry": 0.26}, "C14": {"Vzz_1e21_V_per_m2": -3.56, "asymmetry": 0.81}, "C15": {"Vzz_1e21_V_per_m2": 2.63, "asymmetry": 0.24}, "C16": {"Vzz_1e21_V_per_m2": 2.83, "asymmetry": 0.11}, "O": {"Vzz_1e21_V_per_m2": 17.3, "asymmetry": 0.79, "isotope": "17O", "quadrupole_coupling_size_MHz": 10.7, "highest_NQR_line_MHz": 2.94}, "Cl1": {"Vzz_1e21_V_per_m2": 34.4, "asymmetry": 0.12, "isotope": "35Cl", "quadrupole_coupling_size_MHz": 67.9, "highest_NQR_line_MHz": 34.0}, "Cl2": {"Vzz_1e21_V_per_m2": 12.6, "asymmetry": 0.26, "isotope": "35Cl", "quadrupole_coupling_size_MHz": 25.0, "highest_NQR_line_MHz": 12.6}}}, "structure": {"cell": {"a": 7.015, "b": 8.255, "c": 14.151, "alpha": 73.52, "beta": 80.69, "gamma": 80.25}, "sites": [["N", "2i", 0.0663, 0.2282, 0.112], ["N", "2i", 0.1143, 0.1772, 0.031], ["N", "2i", 0.1524, 0.3668, 0.0966], ["H", "2i", -0.0037, 0.4216, 0.2218], ["H", "2i", 0.0795, 0.9283, 0.4103], ["H", "2i", 0.1065, 0.8828, 0.2418], ["H", "2i", 0.1126, 0.5905, 0.1384], ["H", "2i", 0.1464, 0.5586, 0.3334], ["H", "2i", 0.2346, 0.0952, 0.4791], ["H", "2i", 0.2382, 0.7933, 0.7502], ["H", "2i", 0.328, 0.5182, 0.979], ["H", "2i", 0.3639, 0.3584, 0.8141], ["H", "2i", 0.4328, 0.1413, 0.8779], ["H", "2i", 0.4194, 0.5151, 0.4312], ["H", "2i", 0.4948, 0.1945, 0.7074], ["H", "2i", 0.521, 0.1494, 0.5411], ["H", "2i", 0.4907, 0.25, 0.1521], ["Cu", "1a", 0, 0, 0], ["C", "2i", 0.0289, 0.1253, 0.7088], ["C", "2i", 0.0459, 0.0999, 0.615], ["C", "2i", 0.1307, 0.4539, 0.1742], ["C", "2i", 0.1897, 0.1629, 0.7414], ["C", "2i", 0.2222, 0.111, 0.5534], ["C", "2i", 0.2311, 0.2809, 0.9635], ["C", "2i", 0.2545, 0.4062, 0.0054], ["C", "2i", 0.2814, 0.4824, 0.3144], ["C", "2i", 0.2998, 0.4108, 0.2345], ["C", "2i", 0.3119, 0.2451, 0.8669], ["C", "2i", 0.3684, 0.1688, 0.682], ["C", "2i", 0.3826, 0.1431, 0.5879], ["C", "2i", 0.3723, 0.7153, 0.7323], ["C", "2i", 0.3924, 0.6382, 0.6555], ["C", "2i", 0.4345, 0.4585, 0.3697], ["C", "2i", 0.4722, 0.31, 0.2126], ["O", "2i", 0.1562, 0.1945, 0.8326], ["Cl", "2i", 0.1966, 0.6603, 0.5889], ["Cl", "2i", 0.2929, 0.8302, 0.0091]], "relaxed_in": "r²SCAN+rVV10", "starting_structure": "a measured one from the Crystallography Open Database"}, "ground_state": {"method": "r²SCAN+rVV10", "program": "dft", "energy_above_hull_meV_per_atom": 300, "magnetic_order": "ferromagnetic", "kind_of_order_is_decided_in_this_method": false}, "notes_on_the_results": {"notes": ["By Löwdin's projections, Cu's d orbitals hold 9.37 electrons, and dxy + dx²−y² − (dxz + dyz)/2 − dz² is −0.53, with z along the axis of Vzz. These counts move charge from anions to cations, so they compare only between sites with like neighbours, and to about 0.03 electron. A positive imbalance makes Vzz more positive, but uneven p orbitals, which aren't counted, often outweigh it.", "Where the asymmetry is near 1, Vzz's sign and axis say little.", "The remaining notes are on the crystal's structure and ground state.", "Its volume ends 6% smaller than in the measured structure from which it began. The calculation leaves out thermal and zero-point expansion.", "The magnetic order is undecided, since the lowest states are too close to rank with confidence. The spins lie 7.0 Å or more apart and hardly couple, so they would be paramagnetic at all but the lowest temperatures.", "The gap depends on the order: in r²SCAN+rVV10 and on the same k-points, another state, with opposed spins and no net moment, has a gap that is 0.08 eV wider."]}, "run_times": {"this_property": ["r²SCAN+rVV10 single point with electric field gradients (73 atoms, 64 k-points, spin-polarised): 2.4 min on 16 vCPUs (Intel Xeon).", "r²SCAN+rVV10 single point (73 atoms, 64 k-points, spin-polarised): 2.5 min on 16 vCPUs (Intel Xeon).", "Together these used 78 vCPU-minutes."]}}